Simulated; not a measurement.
{"formula": "MgGeO3", "space_group": "C2/c", "property": "Seebeck coefficient against doping and temperature", "of": {"carriers": "electrons"}, "method": {"name": "Boltzmann equation at a constant relaxation time, on r²SCAN's bands with spin–orbit coupling", "program": "The DFT code and BoltzTraP2 26.3.1", "known_error": "In our only tests with gaps over 1 eV in r²SCAN, on three oxides and TiCoSb, whose gaps reach 2.2 eV, it fell short of all 14 measured coefficients, typically by a third."}, "notes": ["BoltzTraP2 interpolated the bands from 322 k-points that symmetry leaves distinct, and misses further points near the edges by about 2 meV.", "Each mass is that of one parabolic band with as many electrons and the same conductivity or Seebeck coefficient.", "The values without an axis are for grains of all orientations side by side. In so low a symmetry the axes are the conductivity's principal ones, which are found anew at each doping and temperature.", "While one sign of carrier conducts, the coefficient depends on how the relaxation time changes with energy, and not on its length. The second set of values has scattering in proportion to the density of states, which in doped crystals missed measurements by more, nearly always falling short, and sometimes had the wrong sign.", "The highest power factor is sought among the dopings of 10¹⁷ to 10²¹ per cm³ that give the coefficient the carriers' own sign, and leave the Fermi level within 0.5 eV of the gap.", "Doping only moves the Fermi level in the static crystal's bands, which is crude at 10²¹ per cm³. Phonon drag and polarons are left out, and whether the crystal can be so doped or so heated isn't calculated.", "The remaining notes are on the crystal's structure and ground state.", "The gap in r²SCAN is typically 20 to 30% too narrow, by our tests."], "caution": "Some of these results are doubtful; see the notes after them.", "structure": {"cell": {"a": 9.603, "b": 8.932, "c": 5.162, "beta": 100.84}, "sites": [["Mg", "4e", 0, 0.0925, 0.25], ["Mg", "4e", 0, 0.7304, 0.25], ["Ge", "8f", 0.1997, 0.4052, 0.29], ["O", "8f", 0.116, 0.0904, 0.6309], ["O", "8f", 0.1172, 0.2566, 0.1182], ["O", "8f", 0.1389, 0.4302, 0.5982]], "relaxed_in": "r²SCAN", "starting_structure": "a measured one from the Crystallography Open Database"}, "values": {"net_doping_per_cm3": [1e+18, 1e+19, 1e+20, 1e+21], "seebeck_coefficient_microvolt_per_K": {"300 K": [-369, -182, -54, null], "600 K": [-460, -266, -102, null], "900 K": [-514, -318, -140, null]}, "seebeck_coefficient_with_scattering_by_density_of_states_microvolt_per_K": {"300 K": [-320, -140, -32, null], "600 K": [-409, -218, -65, null], "900 K": [-461, -266, -96, null]}, "seebeck_coefficient_by_axis_microvolt_per_K": {"best conducting": {"300 K": [-369, -182, -54, null], "600 K": [-460, -266, -102, null], "900 K": [-515, -319, -142, null]}, "second": {"300 K": [-369, -182, -54, null], "600 K": [-460, -265, -101, null], "900 K": [-514, -318, -140, null]}, "third": {"300 K": [-369, -182, -54, null], "600 K": [-459, -265, -101, null], "900 K": [-513, -317, -140, null]}}, "conductivity_over_relaxation_time_1e18_per_ohm_m_s": {"300 K": [0.072, 0.72, 6.7, null], "600 K": [0.07, 0.69, 6.5, null], "900 K": [0.067, 0.67, 6.3, null]}, "conductivity_over_relaxation_time_by_axis_1e18_per_ohm_m_s": {"best conducting": {"300 K": [0.076, 0.75, 7.0, null], "600 K": [0.073, 0.73, 6.9, null], "900 K": [0.071, 0.71, 6.7, null]}, "second": {"300 K": [0.072, 0.71, 6.6, null], "600 K": [0.069, 0.69, 6.5, null], "900 K": [0.067, 0.66, 6.3, null]}, "third": {"300 K": [0.069, 0.68, 6.3, null], "600 K": [0.066, 0.66, 6.2, null], "900 K": [0.064, 0.63, 6.0, null]}}, "fermi_level_above_the_conduction_band_bottom_eV": {"300 K": [-0.04, 0.03, 0.19, null], "600 K": [-0.15, -0.02, 0.18, null], "900 K": [-0.27, -0.08, 0.16, null]}, "conductivity_mass_in_electron_masses": {"300 K": [0.39, 0.39, 0.42, null], "600 K": [0.4, 0.41, 0.43, null], "900 K": [0.42, 0.42, 0.44, null]}, "seebeck_mass_in_electron_masses": {"300 K": [0.38, 0.38, 0.39, null], "600 K": [0.38, 0.39, 0.4, null], "900 K": [0.39, 0.39, 0.4, null]}, "highest_power_factor_over_relaxation_time_1e10_W_per_m_K2_s": {"300 K": 2.5, "600 K": 7.0, "900 K": 13}, "doping_at_that_power_factor_per_cm3": {"300 K": 2e+19, "600 K": 6e+19, "900 K": 1e+20}, "seebeck_coefficient_at_that_power_factor_microvolt_per_K": {"300 K": -131, "600 K": -136, "900 K": -136}, "gap_of_these_bands_eV": 3.45}, "ground_state": {"method": "r²SCAN", "program": "dft", "energy_above_hull_meV_per_atom": 0, "magnetic_order": "none"}, "notes_on_the_results": {"notes": ["The bands have a gap of 3.45 eV, against a gap of 3.45 eV without spin–orbit coupling.", "Within 0.3 eV of their bottom, the conduction bands have minima at Γ (one valley).", "A null Seebeck coefficient at one doping is where the Fermi level would lie over 0.5 eV beyond the gap, which wasn't calculated."]}, "run_times": {"this_property": ["r²SCAN+SOC single point with band energies, 4 runs (20 atoms, 48 k-points): from 44 s (bands at 42 k-points) to 4.0 min (bands at 130 k-points) on 16 vCPUs (AMD EPYC), summing to 7.2 min.", "BoltzTraP2, band interpolation and Boltzmann transport (20 atoms, 9 bands, 322 irreducible k-points): 5 s on 4 vCPUs (Intel Xeon).", "BoltzTraP2, band interpolation and search for valleys (20 atoms, 9 bands, 322 irreducible k-points): 3 s on 4 vCPUs (Intel Xeon).", "Together these used 1.9 vCPU-hours."]}}